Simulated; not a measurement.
{"formula": "ZnO", "space_group": "P6_3mc", "property": "sound speeds, the Debye temperature, and rough estimates of the thermal conductivity", "method": {"name": "Christoffel's equation for sound, starting from the crystal as relaxed in optB88-vdW", "program": "VASP 6.6.1", "run_in": "optB88-vdW", "by_quantity": ["Debye temperature, longitudinal speed of sound, transverse speed of sound: optB88-vdW, from the elastic constants"], "in_general": "The elastic constants, from strained cells in the ground state's own method, give the speeds and the Debye temperature. Cahill's model gives the conductivity of a glass, and Slack's formula a rough one for the crystal, with no scattering calculated and the anharmonicity guessed from Poisson's ratio. In our test on 51 measured crystals, with r²SCAN's elastic constants, Slack's was typically off by a factor of 2.6, either way. The ground state's own program gives the stresses. Our own scripts fit the elastic constants to them, and apply the published formulas."}, "values": {"longitudinal_sound_speed_of_a_polycrystal_in_km/s": 5.85, "shear_sound_speed_of_a_polycrystal_in_km/s": 2.71, "Debye_mean_of_the_sound_speeds_in_km/s": 3.05, "highest_sound_speed_in_any_direction_in_km/s": 6.15, "lowest_sound_speed_in_any_direction_in_km/s": 2.55, "acoustic_impedance_of_a_polycrystal_in_MRayl": 32.5, "Debye_temperature_from_the_elastic_constants_in_K": 395, "least_lattice_thermal_conductivity_at_300_K_by_Cahill's_model_in_W/(m_K)": 1.02, "lattice_thermal_conductivity_at_300_K_by_Slack's_formula_in_W/(m_K)": 4.5}, "structure": {"cell": {"a": 3.262, "c": 5.278}, "sites": [["Zn", "2b", "1/3", "2/3", 0], ["O", "2b", "1/3", "2/3", 0.3783]], "relaxed_in": "optB88-vdW", "starting_structure": "a measured one from the Crystallography Open Database"}, "notes_on_the_results": {"notes": ["Sound, from the elastic constants by VASP's optB88-vdW: in a polycrystal 5.85 km/s lengthwise and 2.71 in shear, from a bulk modulus of 136 GPa, a shear modulus of 40.9 GPa and a density of 5.56 g/cm³. Its acoustic impedance is 32.5 MRayl.", "The three waves' speeds in km/s are 5.90, 2.67 and 2.55 along a; 6.15, 2.55 and 2.55 along c. Over all directions they range from 2.55 to 6.15.", "Debye temperature: 395 K, from a mean speed of 3.05 km/s, which is over the single crystal's directions and weights the slowest waves most.", "Cahill's model gives 1.02 W/(m K) at 300 K for the conductivity that its lattice would have as a glass, which is roughly the least that it could have.", "Slack's formula gives 4.5 W/(m K) at 300 K, for 4 atoms in the primitive cell and a Grüneisen parameter of 2.25, which is only guessed from Poisson's ratio, 0.36. No scattering of phonons was calculated."]}, "run_times": {"this_calculation": ["The learned potential PET-OMat, finite-difference Hessian to precondition DFT's relaxation, 4 runs (4 atoms): 7 to 11 s each on 4 vCPUs (AMD EPYC), summing to 39 s.", "VASP, optB88-vdW relaxation in a fixed cell for the elastic constants, 4 runs (4 atoms, 1,352 k-points): from 36 s (2 steps) to 6.0 min (3 steps) on 16 vCPUs (AMD EPYC), summing to 11 min.", "Together these used 3.0 vCPU-hours."]}}